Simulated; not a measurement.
{"formula": "Hf2NiAu3", "space_group": "P4mm", "property": "orbital make-up of the electronic states", "method": {"name": "r²SCAN, with Löwdin's projections of the states", "program": "our DFT code", "known_error": "In our tests on 61 crystals, our DFT code and VASP agreed within 0.05 eV on a centre and 1 point on a share nine times in ten, but another choice of orbitals often changes a share by 10 to 60% of itself, and typically moves a centre by 0.1 eV, or by 0.3 for an early metal's d and 0.7 for a metal's p."}, "notes": ["Our DFT code projects the states on free atoms' orbitals, made orthogonal by Löwdin's method, and our own script averages over energy, so counts and shares are approximate.", "A shell's centre is the mean energy of the middle 80% of its filled states, over all its element's atoms, and its marks are the means around their 10% and 90% points. Its count includes its share of the bonds, so a formally empty shell has one too.", "Energies are from the Fermi level, and states are counted down to −12 eV, or −17 for Hf 5d. A shell may have gaps between its marks, so its centre is a mean and needn't be a level. Weight in a distant band can pull a mark far out, and the centre too.", "Densities of states are of both spins, and are converged to about 5%, except beside narrow peaks and in dips. Those at the Fermi level are averaged over about 0.1 eV, so beside a steep edge they take in its tail.", "The rest of the states lies in shells that aren't named, such as most elements' outer s, or in no orbital, as between the atoms. Most metals' empty p shells aren't projected on, so their neighbours' counts and shares take in part of that weight.", "These states are calculated without spin–orbit coupling, which would split Au 5d and Hf 5d."], "values": {"filled_shells": {"Hf 5d": {"electrons_per_atom": 3.1, "centre_eV": -3.24, "lower_mark_eV": -6.8, "upper_mark_eV": -0.7}, "Ni 3d": {"electrons_per_atom": 8.9, "centre_eV": -1.78, "lower_mark_eV": -2.9, "upper_mark_eV": -1.1}, "Au 5d": {"electrons_per_atom": 9.5, "centre_eV": -5.64, "lower_mark_eV": -7.0, "upper_mark_eV": -4.0}}, "states_at_the_fermi_level_per_eV_per_atom": 0.22, "mean_states_per_eV_per_atom_in_ranges_from_the_fermi_level": {"−1.5 to 0 eV": 0.55, "−0.3 to 0 eV": 0.29, "0 to 0.3 eV": 0.27, "0 to 1.5 eV": 0.54}, "shares_at_the_fermi_level_percent": {"Hf 5d": 59, "Ni 3d": 11, "Au 5d": 7, "the rest": 23}, "states_at_the_fermi_level_per_eV_per_atom_of_its_element": {"Hf 5d": 0.4, "Ni 3d": 0.15, "Au 5d": 0.033}}, "structure": {"cell": {"a": 3.473, "c": 8.591}, "sites": [["Hf", "1a", 0, 0, 0], ["Hf", "1b", 0.5, 0.5, 0.4794], ["Ni", "1a", 0, 0, 0.3263], ["Au", "1a", 0, 0, 0.649], ["Au", "1b", 0.5, 0.5, 0.1672], ["Au", "1b", 0.5, 0.5, 0.8272]], "relaxed_in": "r²SCAN", "starting_structure": "a calculated one from the Open Quantum Materials Database"}, "ground_state": {"method": "r²SCAN", "program": "our DFT code", "energy_above_hull_meV_per_atom": 0, "magnetic_order": "none"}, "notes_on_the_results": {"notes": ["Within 1.5 eV of the Fermi level the density of states, per eV and atom and averaged over about 0.1 eV, is highest (1.79) at the lower end of that range. Within 1.5 eV of the Fermi level it is lowest (0.22) at the Fermi level."]}, "run_times": {"this_property": ["Our DFT code, r²SCAN single point with density of states (6 atoms, 400 k-points, 2,888-point k-mesh for the density of states): 76 s on 4 vCPUs (AMD EPYC)."]}}